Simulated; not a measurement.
{"formula": "RbBe2(BO3)F2", "space_group": "R32", "property": "band gap under pressure", "method": {"name": "r²SCAN, from cells of slightly less and more volume with the shape and atoms relaxed, at 0 K", "program": "dft", "known_error": "In our tests of r²SCAN on nine mostly stiff crystals without moments, the gap's dE/d ln V was on average 1.0 eV from the measured one and its dE/dP 7 meV per GPa, though a soft crystal's error per GPa can be many times that."}, "notes": ["The remaining notes are on the crystal's structure and ground state.", "The gap in r²SCAN is typically 20 to 30% too narrow, by our tests."], "structure": {"cell": {"a": 4.442, "c": 19.744}, "sites": [["Rb", "3a", 0, 0, 0], ["Be", "6c", 0, 0, 0.1952], ["B", "3b", 0, 0, 0.5], ["O", "9e", 0.3087, 0, 0.5], ["F", "6c", 0, 0, 0.2725]], "relaxed_in": "r²SCAN", "starting_structure": "a measured one from the Crystallography Open Database"}, "values": {"gap_slope_with_pressure_meV_per_GPa": 182, "gap_slope_with_log_volume_eV": -6.18, "least_direct_gap_slope_with_log_volume_eV": -6.32, "hydrostatic_bulk_modulus_GPa": 33.9}, "ground_state": {"method": "r²SCAN", "program": "dft", "energy_above_hull_meV_per_atom": 0, "band_gap_eV": 6.76, "magnetic_order": "none"}, "notes_on_the_results": {"notes": ["With 2% less and more volume (steps of 0.02 in ln V), and the shape and atoms relaxed, the pressure changes by +0.69 and −0.67 GPa, which is a bulk modulus of 33.9 GPa. Each 1% of volume changes a by 0.05% and c by 0.90%.", "The r²SCAN gap changes by +124 meV when squeezed and by −124 meV when stretched, so dE/d ln V is −6.18 eV and dE/dP is 182.5 meV per GPa.", "The least direct gap changes by +127 meV when squeezed and by −126 meV when stretched, so its dE/d ln V is −6.32 eV and its dE/dP is 186.5 meV per GPa."]}, "run_times": {"this_property": ["r²SCAN relaxation in a fixed cell, 5 runs (9 atoms, 392 k-points): from 7 s (2 steps) to 13 s (4 steps) on 16 vCPUs (AMD EPYC), summing to 44 s.", "r²SCAN single point with band energies, 3 runs (9 atoms, 108 k-points, bands at 40 k-points): 7 to 8 s each on 4 vCPUs (AMD EPYC), summing to 22 s.", "Together these used 13 vCPU-minutes."]}}